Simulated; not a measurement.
{"material": "amorphous Zr₅₁Hf₄₉ oxynitride with 34% N", "family": "amorphous high-κ oxides", "design": {"base": "Hf", "second": "Zr", "second_percent": 51, "third": null, "third_percent": 0, "fourth": null, "fourth_percent": 0, "nitrogen": 34}, "nominal_atomic_percent": {"Hf": 18.09, "N": 21.45, "O": 41.64, "Zr": 18.82}, "method": "One cell of this glass, which learned potentials quenched from the melt and DFT then relaxed. One cell's values scatter about the glass's. Springs kept the hot anions from pairing. So fast a quench leaves more disorder than a real glass has, and the composition may really crystallise or unmix. VASP then calculated the cells in r²SCAN+rVV10 at one k-point, without spin. A cell counts as relaxed if no force is over 0.15 eV/Å. A learned potential proposes how the ions follow a strain or a field, and directions in which it slides are pinned. That can leave one cell's modulus a fifth too high. The moduli are Voigt's averages, an upper bound. Neighbours are counted within 1.32 times the cation's usual distance to its three nearest anions, and their means are over the cations. The mean bond length averages each kind of bond's median. The formation energy is from the elements' crystals and molecules, whose runs had their own cutoff and k-meshes, with no correction. The electrons' responses are plain r²SCAN's. The spectrum is of independent electrons on a finer mesh, with the empty bands raised by HSE06's shift. Tauc's line is fitted where α is 30,000 to 200,000 per cm, and no gap is given where it ends well below the cells' lowest transitions. The index is at 633 nm, from ε∞ in a finite field, with that spectrum's dispersion.", "check_against_measurements": {"summary": "Against measurements on dense films and bulk glasses of oxides and oxynitrides, this method's mean error, and its root-mean-square error in a change, were: density 1% low and 5% (45 cases); Young's modulus 18% low and 21% (29 cases); index 1% high and 3% (34 cases); dielectric constant κ 3% low and 37% (76 cases); Tauc gap 13% low and 23% (31 cases, and 1 with no value). Over amorphous materials of all sorts, they were 1% high and 2% for 50 bond lengths, and 1% high and 13% for 53 coordination numbers. No formation energy or thermal conductivity was compared.", "properties": {"density": {"bar": "met", "least_change_taken_as_resolved": "12%"}, "Young's modulus": {"bar": "missed, with an error in a change of 21% (23% among films), against a bar of 11% and 64% for predicting no change", "least_change_taken_as_resolved": "26%"}, "refractive index": {"bar": "missed, with an error in a change of 4.1% among films, against a bar of 3.5% and 19% for predicting no change", "least_change_taken_as_resolved": "7%"}, "dielectric constant κ": {"bar": "missed, with an error in a change of 37% (45% among films), against a bar of 15% and 90% for predicting no change", "least_change_taken_as_resolved": "57%"}, "Tauc gap": {"bar": "missed, with an error in a change of 23%, against a bar of 9% and 39% for predicting no change", "least_change_taken_as_resolved": "26%"}, "mean bond length": {"bar": "missed, with an error in a change of 2.7% among films, against a bar of 2% and 22% for predicting no change", "least_change_taken_as_resolved": "4%"}, "mean coordination number": {"bar": "missed, with an error in a change of 13% (15% among films), against a bar of 10% and 69% for predicting no change", "least_change_taken_as_resolved": "17%"}}}, "known_limit": "In the comparison with measurements, five of nine films with much La or Zr had a calculated κ of 1.6 to 1.8 times the measured one, though two of LaLuO₃ had a third too little. So a rise in κ that comes from adding either may not be real.", "atoms_in_the_cell": {"Hf": 18, "N": 22, "O": 43, "Zr": 20}, "density_g_per_cm3": 7.737, "youngs_modulus_gpa": 183.839, "mean_coordination": 6.263, "mean_bond_length_angstrom": 2.147, "formation_energy_ev_per_atom": -3.008, "bulk_modulus_gpa": 171.489, "shear_modulus_gpa": 69.566, "failures": [], "structure_from_the_learned_potential": {"cubic_cell_side_angstrom": 10.91, "positions_angstrom": {"Hf": [[3.697, 4.651, 9.263], [6.353, 2.134, 1.941], [1.334, 6.955, 8.185], [6.3, 6.939, 0.294], [8.998, 3.984, 1.344], [10.874, 1.293, 0.709], [10.0, 10.038, 7.156], [4.863, 7.793, 3.041], [1.039, 3.599, 2.69], [10.159, 9.885, 3.579], [1.478, 0.847, 5.41], [3.827, 8.807, 0.161], [7.117, 9.955, 2.446], [1.564, 1.66, 8.402], [9.372, 2.052, 4.055], [9.244, 7.152, 9.58], [6.75, 4.046, 9.767], [0.387, 9.395, 10.563]], "N": [[7.811, 3.132, 3.027], [7.484, 2.802, 0.275], [8.105, 5.632, 0.08], [8.199, 6.309, 5.325], [3.495, 0.687, 8.794], [0.176, 10.461, 1.78], [6.176, 6.162, 2.385], [2.433, 5.25, 7.658], [0.234, 4.791, 1.09], [10.447, 8.642, 8.665], [3.582, 9.421, 3.387], [2.651, 7.85, 6.785], [5.194, 5.216, 7.953], [5.206, 5.194, 10.696], [2.217, 3.149, 9.821], [1.073, 10.85, 7.305], [8.638, 8.53, 3.094], [10.24, 2.506, 2.239], [9.118, 5.518, 2.911], [6.162, 9.098, 4.16], [10.652, 7.567, 0.404], [3.779, 7.061, 1.305]], "O": [[7.938, 9.515, 6.877], [2.403, 2.332, 6.609], [0.625, 2.495, 4.545], [8.602, 0.29, 3.312], [5.331, 1.572, 6.037], [10.212, 0.411, 5.26], [10.033, 2.775, 10.287], [6.969, 0.381, 0.92], [4.607, 2.768, 1.075], [7.196, 2.243, 8.547], [5.874, 4.743, 5.466], [3.124, 4.49, 5.253], [7.954, 8.209, 0.098], [5.192, 8.119, 9.689], [0.57, 4.878, 4.244], [10.59, 5.815, 8.934], [3.271, 1.4, 4.128], [3.734, 10.768, 0.772], [5.254, 3.609, 3.261], [0.818, 7.531, 3.431], [5.71, 8.808, 1.354], [1.274, 0.535, 10.199], [1.958, 8.866, 1.021], [6.532, 10.718, 9.132], [1.232, 10.176, 4.091], [2.998, 10.293, 5.723], [9.61, 10.847, 10.633], [1.904, 1.815, 1.594], [4.877, 2.831, 9.364], [3.72, 6.926, 4.457], [8.831, 3.065, 5.736], [8.133, 4.531, 8.246], [2.562, 4.872, 2.182], [0.309, 6.158, 6.391], [5.027, 10.059, 7.097], [5.924, 7.525, 6.511], [5.868, 0.627, 3.25], [9.991, 8.651, 5.408], [2.255, 8.728, 9.426], [0.185, 3.2, 7.735], [7.602, 7.209, 8.422], [9.282, 0.801, 8.088], [2.09, 5.996, 10.154]], "Zr": [[9.046, 7.113, 1.602], [1.259, 4.259, 6.153], [1.605, 6.632, 1.26], [7.202, 4.983, 3.804], [3.41, 1.703, 10.754], [2.235, 10.658, 2.264], [2.929, 9.812, 7.721], [4.36, 2.975, 4.939], [4.506, 4.88, 1.714], [6.376, 8.861, 8.132], [3.992, 6.093, 6.431], [10.242, 6.464, 4.565], [7.755, 8.309, 5.214], [9.069, 2.777, 7.626], [4.807, 10.609, 4.751], [5.374, 1.171, 8.051], [0.507, 4.339, 10.032], [2.288, 8.405, 4.728], [7.964, 0.938, 10.112], [6.983, 5.713, 7.0]]}}, "structure_relaxed_by_dft": {"cubic_cell_side_angstrom": 10.9, "positions_angstrom": {"Hf": [[3.696, 4.631, 9.259], [6.348, 2.132, 1.933], [1.361, 6.947, 8.197], [6.25, 6.959, 0.273], [8.983, 3.992, 1.341], [10.874, 1.309, 0.727], [9.984, 10.016, 7.148], [4.866, 7.793, 3.057], [1.069, 3.591, 2.699], [10.145, 9.89, 3.561], [1.472, 0.829, 5.413], [3.809, 8.814, 0.172], [7.088, 9.971, 2.453], [1.539, 1.643, 8.405], [9.364, 2.061, 4.046], [9.239, 7.131, 9.546], [6.762, 4.062, 9.777], [0.391, 9.402, 10.559]], "N": [[7.808, 3.138, 3.016], [7.495, 2.794, 0.28], [8.083, 5.61, 0.05], [8.187, 6.3, 5.314], [3.49, 0.681, 8.775], [0.205, 10.463, 1.795], [6.176, 6.154, 2.37], [2.445, 5.233, 7.642], [0.256, 4.788, 1.098], [10.436, 8.636, 8.668], [3.583, 9.395, 3.392], [2.673, 7.829, 6.783], [5.207, 5.195, 7.953], [5.211, 5.184, 10.69], [2.203, 3.136, 9.816], [1.078, 10.821, 7.308], [8.606, 8.545, 3.092], [10.238, 2.535, 2.239], [9.084, 5.546, 2.882], [6.148, 9.092, 4.163], [10.633, 7.552, 0.39], [3.801, 7.053, 1.286]], "O": [[7.939, 9.5, 6.884], [2.388, 2.311, 6.606], [0.625, 2.481, 4.539], [8.596, 0.314, 3.282], [5.322, 1.587, 6.024], [10.2, 0.406, 5.257], [10.03, 2.757, 10.257], [6.954, 0.383, 0.912], [4.6, 2.774, 1.076], [7.194, 2.259, 8.545], [5.813, 4.795, 5.449], [3.092, 4.453, 5.213], [7.928, 8.186, 0.078], [5.159, 8.134, 9.668], [0.527, 4.853, 4.242], [10.591, 5.811, 8.895], [3.234, 1.366, 4.09], [3.734, 10.768, 0.793], [5.276, 3.61, 3.253], [0.814, 7.502, 3.399], [5.7, 8.807, 1.364], [1.283, 0.533, 10.201], [1.948, 8.856, 1.027], [6.543, 10.703, 9.121], [1.216, 10.133, 4.11], [2.995, 10.268, 5.72], [9.615, 10.831, 10.651], [1.895, 1.833, 1.596], [4.87, 2.812, 9.365], [3.71, 6.9, 4.439], [8.808, 3.086, 5.728], [8.149, 4.541, 8.243], [2.564, 4.886, 2.206], [0.345, 6.179, 6.373], [5.044, 10.07, 7.077], [5.938, 7.515, 6.496], [5.857, 0.641, 3.261], [9.985, 8.636, 5.401], [2.246, 8.703, 9.419], [0.186, 3.191, 7.718], [7.569, 7.188, 8.428], [9.282, 0.797, 8.091], [2.092, 5.967, 10.144]], "Zr": [[9.006, 7.134, 1.588], [1.253, 4.247, 6.143], [1.591, 6.637, 1.29], [7.177, 4.972, 3.803], [3.418, 1.695, 10.734], [2.262, 10.673, 2.309], [2.937, 9.789, 7.714], [4.341, 2.953, 4.896], [4.503, 4.892, 1.712], [6.365, 8.848, 8.12], [4.009, 6.044, 6.406], [10.24, 6.464, 4.573], [7.747, 8.295, 5.218], [9.059, 2.778, 7.623], [4.816, 10.6, 4.773], [5.385, 1.173, 8.043], [0.507, 4.345, 10.03], [2.279, 8.376, 4.74], [7.975, 0.937, 10.106], [6.988, 5.695, 6.994]]}}, "run_times": ["melt and quench on the learned potential PET-MAD-S 1.6 (with VASP's single points, to correct its pressure), 6 runs (100 to 103 atoms): 7,999 to 10,349 s each on 4 vCPUs (AMD EPYC).", "r²SCAN+rVV10 relaxation in VASP, 6 runs (100 to 103 atoms): 261 to 1,114 s each on 16 vCPUs (AMD EPYC, Intel Xeon).", "r²SCAN response to a field in VASP, 4 runs (100 to 103 atoms): 880 to 1,210 s each on 16 vCPUs (AMD EPYC, Intel Xeon).", "r²SCAN+rVV10 force constants in VASP, 4 runs (100 to 103 atoms): 297 to 1,273 s each on 16 vCPUs (AMD EPYC, Intel Xeon).", "r²SCAN+rVV10 elastic constants in VASP, 6 runs (100 to 103 atoms): 571 to 1,636 s each on 16 vCPUs (AMD EPYC, Intel Xeon).", "HSE06 levels in VASP, 4 runs (100 to 103 atoms): 166 to 353 s each on 16 vCPUs (AMD EPYC, Intel Xeon).", "r²SCAN optical spectrum in VASP, 4 runs (100 to 103 atoms): 492 to 843 s each on 16 vCPUs (AMD EPYC, Intel Xeon)."]}